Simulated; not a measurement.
{"formula": "Ba4CeRh3O12", "space_group": "C2/m", "property": "electric field gradients and quadrupole couplings", "method": {"name": "r²SCAN", "program": "dft", "known_error": "In our tests on 74 crystals, none a known magnet or with a U, 83 quadrupole couplings lay typically 10% from the measured ones, but small ones can be far off, and in four salts with nearly degenerate d orbitals Fe's Mössbauer splittings were mostly 1.6 to 3 times too large."}, "notes": ["The gradients are for atoms at rest. Vzz is the tensor's principal value of largest size. A coupling is the size of eQVzz/h, for the isotope's tabulated quadrupole moment Q (Stone, IAEA, INDC(NDS)-0833, 2021). A site's number counts its element's sites in the structure's order.", "Spin–orbit coupling is left out, which can move the gradients at and beside Ce. In our tests it moved some heavy elements' by next to nothing, and Bi's in Bi₂Se₃ by over half.", "The gradients are those of the magnetic state, whose order, uneven filling of the orbitals or slight distortion can give a site a gradient or an asymmetry that the structure's symmetry forbids. Where it makes a site's atoms differ, the largest is given. An NQR line leaves out the hyperfine field of that order, which would split it.", "The remaining notes are on the crystal's structure and ground state.", "r²SCAN leaves the 4f electron of trivalent Ce at the Fermi level, which can make an insulator a metal. A partly filled 4f shell has several states in r²SCAN, and a calculation can end in one that is up to 0.1 eV per atom above the lowest.", "Without a U, r²SCAN can turn an insulating oxide or halide with moments into a metal.", "r²SCAN can give a metal moments that are too large, or that the real one lacks, and can choose the wrong order."], "caution": "The crystal's structure or ground state is in some doubt; see the notes after the results.", "values": {"sites": {"Ba1": {"Vzz_1e21_V_per_m2": 4.89, "asymmetry": 0.04, "isotope": "137Ba", "quadrupole_coupling_size_MHz": 27.9, "highest_NQR_line_MHz": 13.9}, "Ba2": {"Vzz_1e21_V_per_m2": 2.98, "asymmetry": 0.01, "isotope": "137Ba", "quadrupole_coupling_size_MHz": 17.0, "highest_NQR_line_MHz": 8.52}, "Ce": {"Vzz_1e21_V_per_m2": null}, "Rh1": {"Vzz_1e21_V_per_m2": 18.1, "asymmetry": 0.01}, "Rh2": {"Vzz_1e21_V_per_m2": 10.9, "asymmetry": 0.02}, "O1": {"Vzz_1e21_V_per_m2": 7.46, "asymmetry": 0.07, "Vzz_axis": "towards a neighbouring Rh", "isotope": "17O", "quadrupole_coupling_size_MHz": 4.62, "highest_NQR_line_MHz": 1.38}, "O2": {"Vzz_1e21_V_per_m2": -9.63, "asymmetry": 0.1, "Vzz_axis": "along b", "isotope": "17O", "quadrupole_coupling_size_MHz": 5.96, "highest_NQR_line_MHz": 1.79}, "O3": {"Vzz_1e21_V_per_m2": 7.54, "asymmetry": 0.06, "Vzz_axis": "towards a neighbouring Rh", "isotope": "17O", "quadrupole_coupling_size_MHz": 4.67, "highest_NQR_line_MHz": 1.4}, "O4": {"Vzz_1e21_V_per_m2": -9.65, "asymmetry": 0.11, "Vzz_axis": "at 90° to its shortest bond (to Rh)", "isotope": "17O", "quadrupole_coupling_size_MHz": 5.98, "highest_NQR_line_MHz": 1.79}}}, "structure": {"cell": {"a": 10.189, "b": 5.887, "c": 10.328, "beta": 109.79}, "sites": [["Ba", "4i", 0.1307, 0, 0.3922], ["Ba", "4i", 0.2817, 0, 0.8502], ["Ce", "2a", 0, 0, 0], ["Rh", "2d", 0, 0.5, 0.5], ["Rh", "4i", 0.4183, 0, 0.2462], ["O", "4i", 0.223, 0, 0.1253], ["O", "4i", 0.3822, 0, 0.6208], ["O", "8j", 0.0376, 0.2625, 0.8655], ["O", "8j", 0.1196, 0.2649, 0.6263]], "relaxed_in": "r²SCAN", "starting_structure": "a guess, made by putting other elements into another crystal's structure, and relaxing or resizing it with learned potentials"}, "ground_state": {"method": "r²SCAN", "program": "dft", "energy_above_hull_meV_per_atom": 0, "magnetic_order": "ferromagnetic", "kind_of_order_is_decided_in_this_method": false}, "notes_on_the_results": {"notes": ["In 10²¹ V/m², Vzz comes out as +0.43 (asymmetry 0.45) at Ce. That isn't given as a value, since the f shell may be partly filled, and this calculation can't be relied on for which of its orbitals are filled.", "By Löwdin's projections, O2's p orbital along the axis of Vzz holds 1.78 electrons, and the two across it 1.55 each on average; O3's p orbital along the axis of Vzz holds 1.48 electrons, and the two across it 1.70 each on average; O4's p orbital along the axis of Vzz holds 1.78 electrons, and the two across it 1.55 each on average. These counts move charge from anions to cations, so they compare only between sites with like neighbours, and to about 0.03 electron. In our tests such counts followed large changes of a gradient, but not always those of about 10%.", "At Ba1, Ba2, Rh1 and Rh2, a coarser mesh of k-points may change the gradient by up to a quarter, or by 0.04 × 10²¹ V/m² where it is small.", "The remaining notes are on the crystal's structure and ground state.", "The magnetic order is undecided, since the lowest states are too close to rank with confidence.", "The ground state's Fermi level lies about 0.6 eV below a gap of about 1.1 eV, with 3 holes between them for every 20 atoms."]}, "run_times": {"this_property": ["r²SCAN single point with electric field gradients, 2 runs (20 atoms, spin-polarised): 3.1 min (288 k-points) and 5.2 min (720 k-points) on 16 vCPUs (Intel Xeon).", "r²SCAN single point (20 atoms, 288 k-points, spin-polarised): 5.8 min on 16 vCPUs (Intel Xeon).", "Together these used 3.8 vCPU-hours."]}}